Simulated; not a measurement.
{"formula": "LaPO4", "space_group": "P6_222", "property": "band gap under pressure", "method": {"name": "r²SCAN, from cells of slightly less and more volume with the shape and atoms relaxed, at 0 K", "program": "dft", "known_error": "In our tests of r²SCAN on nine mostly stiff crystals without moments, the gap's dE/d ln V was on average 1.0 eV from the measured one and its dE/dP 7 meV per GPa, though a soft crystal's error per GPa can be many times that."}, "notes": ["The remaining notes are on the crystal's structure and ground state.", "A real form can lie above another if it is made at high pressure or temperature. DFT can also misrank two forms, as r²SCAN puts rutile above anatase, and hcp Co above bcc.", "The gap in r²SCAN is typically 20 to 30% too narrow, by our tests."], "structure": {"cell": {"a": 7.239, "c": 6.464}, "sites": [["La", "3c", 0.5, 0, 0], ["P", "3d", 0.5, 0, 0.5], ["O", "12k", 0.136, 0.4477, 0.3121]], "relaxed_in": "r²SCAN", "starting_structure": "a calculated one from the Materials Project"}, "values": {"gap_slope_with_pressure_meV_per_GPa": 84.9, "gap_slope_with_log_volume_eV": -8.18, "least_direct_gap_slope_with_log_volume_eV": -8.16, "hydrostatic_bulk_modulus_GPa": 96.4}, "measured": ["Measured on LaPO4 (P21/c): bulk modulus 117 GPa (polycrystal).", "Measured on LaPO4 (P21/c): bulk modulus 125 GPa (single crystal, high-pressure single-crystal X-ray diffraction)."], "ground_state": {"method": "r²SCAN", "program": "dft", "energy_above_hull_meV_per_atom": 36, "band_gap_eV": 5.56, "magnetic_order": "none"}, "notes_on_the_results": {"notes": ["With 2% less and more volume (steps of 0.02 in ln V), and the shape and atoms relaxed, the pressure changes by +2.01 and −1.84 GPa, which is a bulk modulus of 96.4 GPa. Each 1% of volume changes a by 0.39% and c by 0.22%.", "The r²SCAN gap changes by +164 meV when squeezed and by −163 meV when stretched, so dE/d ln V is −8.18 eV and dE/dP is 84.9 meV per GPa.", "The least direct gap changes by +163 meV when squeezed and by −164 meV when stretched, so its dE/d ln V is −8.16 eV and its dE/dP is 84.7 meV per GPa.", "The remaining notes are on the crystal's structure and ground state.", "The crystal lies 36 meV per atom above another structure of this formula, a measured one (COD 9001647) in space group P2_1/c."]}, "run_times": {"this_property": ["r²SCAN relaxation in a fixed cell, 5 runs (18 atoms, 150 k-points): from 10 s (1 step) to 21 s (4 steps) on 16 vCPUs (AMD EPYC), summing to 72 s.", "r²SCAN single point with band energies, 3 runs (18 atoms, 4×4×4 k-mesh, bands at 28 k-points): 22 to 25 s each on 4 vCPUs (AMD EPYC), summing to 71 s.", "Together these used 24 vCPU-minutes."]}}